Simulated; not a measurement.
{"formula": "ZrMo2O8", "space_group": "P-31c", "property": "one free layer's structure and bands, and the energy to peel it off the crystal", "method": {"name": "r²SCAN+rVV10, with HSE06 for the gap that is marked so", "program": "dft", "known_error": "In our tests its exfoliation energies lay within the wide scatter of measurements for three crystals and 35% under the one measurement for a fourth, the gaps of 11 monolayers were on average a fifth narrower than tunnelling spectra give on a substrate (which itself narrows them), and the ionisation energies of three dichalcogenides were within 0.15 eV of the usual values on a substrate, so that with the narrow gaps their affinities came out 0.4 to 0.6 eV too large, while wide-gap BN's ionisation energy was 1.5 eV too small. Those tests were all without HSE06."}, "notes": ["Energies are for each Å² that the layer has in the crystal.", "The layer's values leave out spin–orbit coupling.", "The shortest contact between the crystal's layers is O–O.", "The layer was relaxed with about 14 Å of vacuum between its images, keeping its symmetry, and wasn't tested for distortions or unstable vibrations. Its cell is converged to about 0.3% by its stress, with any steps made between relaxations in fixed cells.", "The space group and the ground state are the bulk crystal's, as are the sizes of the errors in the later notes, though their warnings about the method hold for the layer too.", "The remaining notes are on the crystal's structure and ground state.", "A real form can lie above another if it is made at high pressure or temperature. DFT can also misrank two forms, as r²SCAN puts rutile above anatase, and hcp Co above bcc.", "In a wide-gap oxide of Ti, V, Nb, Ta, Mo or W, the gap in r²SCAN+rVV10 is typically 0 to 15% below the measured edge of absorption, by our tests."], "caution": "The crystal's structure or ground state is in some doubt; see the notes after the results.", "structure": {"free_layer": {"layer_group_in_its_standard_setting": "p-3", "cell": {"a": 9.958, "b": 9.958, "gamma": 120.0}, "columns": ["element", "x", "y", "height_Å"], "atoms": [["Zr", 0.3333, 0.6667, -0.021], ["Zr", 0.0, 0.0, 0.0], ["Zr", 0.6667, 0.3333, 0.021], ["Mo", 0.3338, 0.0011, -1.775], ["Mo", 0.6673, 0.6662, -1.775], ["Mo", 0.9989, 0.3327, -1.775], ["Mo", 0.0011, 0.6673, 1.775], ["Mo", 0.3327, 0.3338, 1.775], ["Mo", 0.6662, 0.9989, 1.775], ["O", 0.3346, 0.0035, -3.452], ["O", 0.669, 0.6654, -3.452], ["O", 0.9965, 0.331, -3.452], ["O", 0.1431, 0.5218, -1.201], ["O", 0.3787, 0.8569, -1.201], ["O", 0.4782, 0.6212, -1.201], ["O", 0.0449, 0.1899, -1.183], ["O", 0.145, 0.9551, -1.183], ["O", 0.8101, 0.855, -1.183], ["O", 0.4767, 0.1889, -1.165], ["O", 0.7122, 0.5233, -1.165], ["O", 0.8111, 0.2878, -1.165], ["O", 0.1889, 0.7122, 1.165], ["O", 0.2878, 0.4767, 1.165], ["O", 0.5233, 0.8111, 1.165], ["O", 0.1899, 0.145, 1.183], ["O", 0.855, 0.0449, 1.183], ["O", 0.9551, 0.8101, 1.183], ["O", 0.5218, 0.3787, 1.201], ["O", 0.6212, 0.1431, 1.201], ["O", 0.8569, 0.4782, 1.201], ["O", 0.0035, 0.669, 3.452], ["O", 0.331, 0.3346, 3.452], ["O", 0.6654, 0.9965, 3.452]], "relaxed_in": "r²SCAN+rVV10"}, "bulk_crystal": {"cell": {"a": 10.121, "c": 11.394}, "sites": [["Zr", "2b", 0, 0, 0], ["Zr", "4f", "1/3", "2/3", 0.03], ["Mo", "12i", 0.0168, 0.343, 0.6534], ["O", "12i", 0.0049, 0.1699, 0.1054], ["O", "12i", 0.052, 0.3647, 0.8007], ["O", "12i", 0.1623, 0.4956, 0.1314], ["O", "12i", 0.1611, 0.5001, 0.5723]], "relaxed_in": "r²SCAN+rVV10", "starting_structure": "a calculated one from the Materials Project"}}, "values": {"exfoliation_energy_meV_per_Å2": 31.2, "exfoliation_energy_meV_per_atom": 84, "layer_band_gap_eV": 3.93, "layer_band_gap_hse06_eV": 4.96, "layer_ionisation_energy_eV": 9.28, "layer_electron_affinity_eV": 5.35, "layer_magnetic_order": "none", "layer_thickness_between_outermost_nuclei_Å": 6.9, "layer_strain_when_freed_percent": -1.6, "layer_spacing_in_the_crystal_Å": 5.7, "shortest_contact_between_layers_Å": 2.88}, "ground_state": {"method": "r²SCAN+rVV10", "program": "dft", "energy_above_hull_meV_per_atom": 29, "magnetic_order": "none"}, "notes_on_the_results": {"notes": ["The layer changes its shape when it's freed, with atoms moving by up to 0.6 Å.", "Whether the layer's gap is direct is left open, since its cell is nearly 3 copies of a smaller one.", "In HSE06, by the DFT code, at the same positions and without spin–orbit coupling, the layer's gap is 4.96 eV. The crystal's gap in HSE06 is 4.49 eV.", "The remaining notes are on the crystal's structure and ground state.", "The crystal lies 29 meV per atom above another structure of this formula, a measured one (COD 1540280) in space group C2/c."]}, "run_times": {"this_property": ["r²SCAN+rVV10 single point, 10 runs: from 11 s (33 atoms, 9 k-points, cell with vacuum) to 37 s (66 atoms, 3×3×3 k-mesh) on 16 vCPUs (AMD EPYC), summing to 3.7 min.", "r²SCAN+rVV10 relaxation in a fixed cell, 5 runs (33 atoms, 9 k-points, cell with vacuum): from 20 s (6 steps) to 68 s (17 steps) on 16 vCPUs (AMD EPYC), summing to 3.1 min.", "r²SCAN+rVV10 single point with band energies, 5 runs (33 atoms, 9 k-points, cell with vacuum): from 20 s (bands at 14 k-points) to 32 s (bands at 28 k-points) on 16 vCPUs (AMD EPYC), summing to 1.9 min.", "HSE06 single point with band energies, 2 runs: 39 s (66 atoms, 2×2×2 k-mesh, bands at 1 k-point) and 42 s (33 atoms, 4 k-points, bands at 2 k-points, cell with vacuum) on 32 vCPUs.", "Together these used 3.1 vCPU-hours."]}}